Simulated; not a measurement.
{"formula": "CaNi2TeO6", "space_group": "R3", "property": "lattice thermal conductivity", "of": {"temperature_K": 300}, "method": {"name": "the phonons' Boltzmann equation with three-phonon, four-phonon and isotope scattering but none by spins, and wave-like tunnelling between branches, on forces from r²SCAN+U", "program": "The DFT code, phono3py 4.13 and FourPhonon 1.3, with our own scripts for the force constants", "known_error": "In our test of r²SCAN near 300 K on 44 crystals that are bonded in three dimensions, it lay typically 13% above single crystals' measured values and 50% above polycrystals', and one in ten was off by a factor of 2. None of those was a metal or a magnet, or held hydrogen."}, "notes": ["The crystal is taken as perfectly ordered, and any mixing of its elements on one kind of site, as in a solid solution, would usually lower the conductivity, and greatly if their masses differ widely.", "The conductivity is a mean over directions, for the perfect lattice as it is at 0 K, whether or not that survives to this temperature.", "The force constants were fitted to the forces in 142 randomly displaced supercells, with Born charges found by perturbation theory with PBEsol+U, on the crystal as relaxed in that, with a U of 6.2 eV on Ni.", "The forces are those of the ferrimagnetic state that was calculated, at 0 K. Heat that the spins carry is left out, and so is their scattering of phonons. That scattering would lower the lattice's part, above all where the spins are disordered. In our test at 300 K, MnF₂, MnO and MnTe, and NiO and Fe₂O₃ with a U, came out at 0.7 to 1.4 times their measured conductivities, but Cr₂O₃ at 3.4 times.", "The strongest bonds set the cubic forces' share, which says little of a loosely held atom.", "The carriers' medians are weighted by the heat that each mode carries, and that of the free path needn't be the product of the other two. These medians follow whichever modes still carry the heat, so more scattering can raise them.", "Branches are counted from the lowest at each wavevector.", "The phonons' mesh has 1,089 wavevectors, and a listed mode's share of the heat is that of all its equivalent wavevectors together. The modes nearest Γ also stand for the longer waves that the mesh misses, so their shares, and those of the lowest frequencies, depend on the mesh.", "Tunnelling between branches is in the conductivity, and is left out of the shares of the heat and of the medians.", "An element's sites are numbered in the order in which the structure lists them.", "The heat capacity and the diffusivity too are the vibrations' alone.", "Wavevectors q are in the reciprocal axes of the conventional cell.", "The values leave out spin–orbit coupling.", "The remaining notes are on the crystal's structure and ground state.", "In our tests on oxides of divalent Mn or Ni, the gap in r²SCAN with a U was mostly too narrow, by up to 1.8 eV.", "r²SCAN+U can choose the wrong magnetic order, or give one to a crystal that really has none."], "values": {"conductivity_W_per_m_K": 7.5, "conductivity_by_axis_W_per_m_K": {"a": 7.7, "b": 7.7, "c": 7.0}, "isotopically_pure_conductivity_W_per_m_K": 7.5, "conductivity_in_100_nm_grains_W_per_m_K": 4.5, "conductivity_by_axis_within_one_100_nm_grain_W_per_m_K": {"a": 4.7, "b": 4.7, "c": 4.1}, "frequency_below_which_heat_is_carried_in_100_nm_grains_cm-1": {"50%": 86, "90%": 182}, "percent_of_heat_by_the_lowest_three_branches_in_100_nm_grains": 83, "lattice_thermal_diffusivity_mm2_per_s": 2.7, "isochoric_heat_capacity_MJ_per_m3_K": 2.75, "heat_carriers": {"median_free_path_nm": 61, "median_speed_km_per_s": 3.4, "median_lifetime_ps": 12, "percent_of_heat_capacity_that_carries_half_the_heat": 0.55}, "frequency_below_which_heat_is_carried_cm-1": {"50%": 66, "90%": 143}, "percent_of_heat_by_frequency_cm-1": {"0 to 40": 21, "40 to 60": 24, "60 to 80": 18, "80 to 100": 14, "100 to 120": 9, "120 to 140": 4, "140 to 160": 2, "160 to 180": 2, "180 to 200": 1, "over 200": 5}, "percent_of_heat_by_branch": {"1": 28, "2": 31, "3": 31, "4": 2, "5": 2, "6": 1, "7 to 30": 6}, "modes_that_carry_the_most_heat": [{"branch": 3, "at": "q = (1/11, 0, 0)", "equivalent_wavevectors": 6, "frequency_cm-1": 46, "speed_km_per_s": 6.7, "lifetime_ps": 46, "percent_of_heat": 9.3}, {"branch": 1, "at": "q = (1/11, 0, 0)", "equivalent_wavevectors": 6, "frequency_cm-1": 22, "speed_km_per_s": 3.2, "lifetime_ps": 83, "percent_of_heat": 3.9}, {"branch": 2, "at": "q = (1/11, 0, 0)", "equivalent_wavevectors": 6, "frequency_cm-1": 26, "speed_km_per_s": 3.9, "lifetime_ps": 56, "percent_of_heat": 3.8}, {"branch": 3, "at": "q = (0, 0, 1/3)", "equivalent_wavevectors": 2, "frequency_cm-1": 49, "speed_km_per_s": 6.2, "lifetime_ps": 47, "percent_of_heat": 3.7}, {"branch": 2, "at": "q = (0, 1/11, 1/3)", "equivalent_wavevectors": 6, "frequency_cm-1": 38, "speed_km_per_s": 3.7, "lifetime_ps": 54, "percent_of_heat": 3.3}, {"branch": 3, "at": "q = (1/11, 0, 1/3)", "equivalent_wavevectors": 6, "frequency_cm-1": 66, "speed_km_per_s": 6.2, "lifetime_ps": 13, "percent_of_heat": 2.2}, {"branch": 3, "at": "q = (1/11, 1/11, 0)", "equivalent_wavevectors": 6, "frequency_cm-1": 78, "speed_km_per_s": 6.5, "lifetime_ps": 14, "percent_of_heat": 2.2}, {"branch": 1, "at": "q = (1/11, 0, 1/3)", "equivalent_wavevectors": 6, "frequency_cm-1": 36, "speed_km_per_s": 3.5, "lifetime_ps": 39, "percent_of_heat": 2.2}], "heat_capacity_weighted_anharmonic_linewidth_percent_of_frequency": 1.7, "cubic_forces_at_classical_thermal_displacements_percent_of_harmonic": 14, "four_phonon_percent_of_heat_carrying_phonons_scattering": 3, "tunnelling_percent_of_conductivity": 3}, "structure": {"cell": {"a": 5.256, "c": 14.368}, "sites": [["Ca", "3a", 0, 0, 0], ["Ni", "3a", 0, 0, 0.2049], ["Ni", "3a", 0, 0, 0.7139], ["Te", "3a", 0, 0, 0.5161], ["O", "9b", 0.0182, 0.3406, 0.1165], ["O", "9b", 0.0722, 0.7042, 0.2709]], "relaxed_in": "r²SCAN+U (U = 2.4 eV on Ni)", "starting_structure": "a calculated one from the Alexandria database"}, "ground_state": {"method": "r²SCAN+U", "program": "dft", "energy_above_hull_meV_per_atom": 18, "magnetic_order": "ferrimagnetic"}, "notes_on_the_results": {"notes": ["The conductivity would be 3% higher without four-phonon scattering, and unchanged in the relaxation-time approximation.", "Our own correction for the longest sound waves, which phono3py's mesh samples poorly, gives 15% of the conductivity.", "The grains' walls are taken to scatter every phonon. The conductivity in grains includes 0.25 W/(m K) of tunnelling, which was calculated again with the walls' scattering added to the modes' widths. The values by axis within one grain include tunnelling.", "Tunnelling isn't calculated again for the mean values without four-phonon scattering and with one isotope of each element, but is held at 0.25 W/(m K).", "By the fitted force constants, the lowest optical mode at Γ is 168 cm⁻¹, moving the atoms mostly along c, with 60% of its kinetic energy on Ni (40% on Ni1 and 19% on Ni2), 22% on Ca and 13% on Te; and the lowest mode of the waves that double the cell, at q = (1/2, 0, 1/2), is 96 cm⁻¹, with 35% of its kinetic energy on Te, 31% on O (20% on O2 and 11% on O1) and 26% on Ni (14% on Ni2 and 11% on Ni1). A mode can be low because its atoms are heavy, so these shares needn't show which atom is held most loosely.", "A separate calculation of its harmonic spectrum, by frozen waves, found no imaginary mode at its own wavevectors.", "The remaining notes are on the crystal's structure and ground state.", "Its opposed Ni moments are equal, as in an antiferromagnet, and it counts as ferrimagnetic only because no symmetry relates their sites."]}, "run_times": {"this_property": ["Drawing of randomly displaced supercells: 2 s on 4 vCPUs (AMD EPYC).", "r²SCAN+U single point, 110 runs (spin-polarised): from 11 s (50 atoms, 6 k-points) to 30 s (50 atoms, 2×2×2 k-mesh) on 16 vCPUs, summing to 29 min.", "r²SCAN+U single point, 36 runs (30 atoms, spin-polarised): from 23 s (9 k-points) to 33 s (12 k-points) on 4 vCPUs (AMD EPYC), summing to 16 min.", "PBEsol+U single point, 2 runs (10 atoms, spin-polarised): 11 s (98 k-points) and 20 s (7×7×7 k-mesh) on 4 vCPUs (AMD EPYC).", "PBEsol+U relaxation (10 atoms, 98 k-points, spin-polarised, 6 steps): 20 s on 4 vCPUs (AMD EPYC).", "PBEsol+U single point with band energies (10 atoms, 7×7×7 k-mesh, bands at 92 k-points, spin-polarised): 13 s on 16 vCPUs (AMD EPYC).", "PBEsol+U single point with band energies (10 atoms, 7×7×7 k-mesh, bands at 18 k-points, spin-polarised): 24 s on 4 vCPUs (AMD EPYC).", "PBEsol+U DFPT permittivity and Born charges with their ground state (10 atoms, 5×5×5 k-mesh, further k-points of its own for the field's response, spin-polarised): 21 s on 16 vCPUs (AMD EPYC).", "phono3py and FourPhonon, phonon Boltzmann transport with three-phonon scattering and randomly sampled four-phonon processes, after a fit of force constants to given forces (10 atoms, 1,089 three-phonon q-points): 5.2 min on 16 vCPUs (AMD EPYC).", "Together these used 10 vCPU-hours."]}}